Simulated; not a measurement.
{"formula": "Mn3Pd12Te", "space_group": "P4/mmm", "property": "plasma frequency and Fermi velocity", "method": {"name": "r²SCAN", "program": "The DFT code and BoltzTraP2 26.3.1", "known_error": "In our tests on 28 metals, its plasma frequencies missed the measured ones by 13% in the median and were mostly too high, most of all in the magnets Fe and FeSn, at 1.7 and 2.6 times the measured."}, "notes": ["BoltzTraP2 interpolated the bands from 1377 irreducible k-points. The sums over the Fermi surface are at 300 K, without spin–orbit coupling. The plasma frequency is Drude's, unscreened. All electrons are taken to have one mean free path λ, which isn't calculated. Correlations that make electrons heavier are left out.", "These are the figures of the magnetic order that is given, and can change much with that order.", "The remaining notes are on the crystal's structure and ground state.", "r²SCAN can give a metal moments that are too large, or that the real one lacks, and can choose the wrong order."], "caution": "The crystal's structure or ground state is in some doubt; see the notes after the results.", "structure": {"cell": {"a": 3.939, "c": 15.778}, "sites": [["Mn", "1a", 0, 0, 0], ["Mn", "2g", 0, 0, 0.2428], ["Pd", "1c", 0.5, 0.5, 0], ["Pd", "1d", 0.5, 0.5, 0.5], ["Pd", "2h", 0.5, 0.5, 0.2446], ["Pd", "4i", 0, 0.5, 0.1218], ["Pd", "4i", 0, 0.5, 0.3672], ["Te", "1b", 0, 0, 0.5]], "relaxed_in": "r²SCAN", "starting_structure": "a calculated one from the Alexandria database"}, "values": {"plasma_frequency_eV": 3.48, "rms_fermi_velocity_1e5_m_per_s": 3.26, "resistivity_times_mean_free_path_1e-16_ohm_m2": 16.4, "lowest_plasma_frequency_eV": 2.76, "highest_plasma_frequency_eV": 3.79, "resistivity_times_mean_free_path_along_best_axis_1e-16_ohm_m2": 14.0, "resistivity_times_mean_free_path_along_worst_axis_1e-16_ohm_m2": 25.3, "spin_polarisation_of_current_percent": 13}, "ground_state": {"method": "r²SCAN", "program": "dft", "energy_above_hull_meV_per_atom": 30, "magnetic_order": "ferromagnetic", "kind_of_order_is_decided_in_this_method": false}, "notes_on_the_results": {"notes": ["The plasma frequency is 3.79 eV in the ab plane and 2.76 along c, with a root mean square of 3.48.", "The resistivity times λ is 14.0 × 10⁻¹⁶ Ω m² in the ab plane and 25.3 along c, with a harmonic mean of 16.4.", "The mean plasma frequency is 2.62 eV for the majority spin and 2.29 eV for the minority spin, which add in squares. In these sums the two spins have 0.21 and 0.46 states per eV and atom, with root-mean-square velocities of 4.40 and 2.59 × 10⁵ m/s. With one relaxation time, the current's spin polarisation is 13%, in favour of the majority spin.", "The remaining notes are on the crystal's structure and ground state.", "The magnetic order is undecided, since the lowest states are too close to rank with confidence."]}, "run_times": {"this_property": ["r²SCAN single point with band energies, 20 runs (16 atoms, 1,152 k-points, spin-polarised): from 53 s (bands at 98 k-points) to 3.2 min (bands at 229 k-points) on 16 vCPUs, summing to 30 min.", "BoltzTraP2, band interpolation and Boltzmann transport, 5 runs (16 atoms, 22 bands): from 6 s (44 irreducible k-points) to 22 s (1,377 irreducible k-points) on 4 vCPUs (Intel Xeon), summing to 58 s.", "Together these used 8.2 vCPU-hours."]}}